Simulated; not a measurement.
{"formula": "KMnF4", "space_group": "P2_1/c", "property": "lattice thermal conductivity", "of": {"temperature_K": 600}, "method": {"name": "the phonons' Boltzmann equation with three-phonon, four-phonon and isotope scattering but none by spins, and wave-like tunnelling between branches, on forces from r²SCAN+U", "program": "The DFT code, phono3py 4.13 and FourPhonon 1.3, with our own scripts for the force constants", "known_error": "In our tests near 300 K, some in PBEsol, crystals that were too anharmonic for this method or had imaginary modes came out at 0.3 to 4 times the measured value."}, "notes": ["The forces are those of the ferromagnetic state that was calculated, at 0 K. Heat that the spins carry is left out, and so is their scattering of phonons. That scattering would lower the lattice's part, above all where the spins are disordered. In our test at 300 K, MnF₂, MnO and MnTe, and NiO and Fe₂O₃ with a U, came out at 0.7 to 1.4 times their measured conductivities, but Cr₂O₃ at 3.4 times.", "An element's sites are numbered in the order in which the structure lists them.", "Wavevectors q are in the reciprocal axes of the conventional cell.", "The remaining notes are on the crystal's structure and ground state.", "In our tests on five chlorides and bromides, the gap in r²SCAN with a U was up to 1.5 eV too narrow. We have tested no fluoride, whose gap may be several eV too narrow.", "r²SCAN+U can choose the wrong magnetic order, or give one to a crystal that really has none."], "caution": "Some of these results are doubtful; see the notes after them.", "values": {"conductivity_W_per_m_K": null}, "structure": {"cell": {"a": 5.753, "b": 7.673, "c": 7.731, "beta": 90.62}, "sites": [["K", "4e", 0.4867, 0.1932, 0.2466], ["Mn", "2a", 0, 0, 0], ["Mn", "2c", 0, 0, 0.5], ["F", "4e", 0.0978, 0.5205, 0.2332], ["F", "4e", 0.1214, 0.2305, 0.0018], ["F", "4e", 0.2907, 0.5624, 0.9338], ["F", "4e", 0.2896, 0.5785, 0.5555]], "relaxed_in": "r²SCAN+U (U = 1.7 eV on Mn)", "starting_structure": "a measured one from the Crystallography Open Database"}, "ground_state": {"method": "r²SCAN+U", "program": "dft", "energy_above_hull_meV_per_atom": 0, "magnetic_order": "ferromagnetic", "kind_of_order_is_decided_in_this_method": false}, "notes_on_the_results": {"notes": ["The conductivity isn't settled, since at 600 K the calculated widths of its phonons are on average 14.0% of their frequencies, and we trust this perturbation theory only up to 8%. Without four-phonon scattering, whose calculated rates are unsure once they are so high, the mean width would be 9.0%. The fitted force constants give no imaginary phonon.", "The solution itself came to 0.89 W/(m K), as a mean over directions. That and the figures below may be far off, and count as no values. In our tests, crystals that were too anharmonic mostly came out at 0.4 to 0.9 times their measured conductivities, but CuI at 4 times. The force constants were fitted to the forces in 70 randomly displaced supercells, with Born charges found by perturbation theory with PBEsol+U, on the crystal as relaxed in that, with a U of 3.9 eV on Mn.", "By direction, the solution came to 0.68 W/(m K) along a, 0.98 along b and 1.01 along c.", "The heat capacity is 2.79 MJ/(m³ K). In displacements as large as classical thermal motion's, the cubic forces are 29% of the harmonic ones. The strongest bonds set that figure, which says little of a loosely held atom. Over all the modes, most of which carry little heat, the phonons' widths are on average 14.0% of their frequencies, and would be 9.0% without four-phonon scattering. Four-phonon collisions make 30% of the scattering of those that carry the heat.", "Half of the heat is carried by phonons below 67 cm⁻¹, and nine tenths below 627, in a spectrum that reaches 704 and whose widest gap runs from 455 to 501. Half is carried by free paths of over 1.1 nm, in modes that hold 2.2% of the heat capacity. Half is carried by phonons that are faster than 2.3 km/s, and half by those that live longer than 0.47 ps. These medians follow whichever modes still carry the heat, so more scattering can raise them.", "By frequency, in steps of 100 cm⁻¹ from zero, the shares of the heat are 63, 11, 6, 4, 1, 4 and 11%. By branch, counted from the lowest at each wavevector, the first 6 carry 11, 19, 7, 16, 3 and 1%, and the other 66 together 42%.", "These are the 8 modes with the largest shares of the heat on this mesh of 175 wavevectors, each with its number of equivalent wavevectors, its frequency, speed and lifetime, and their joint share: branch 4 at q = (0, 1/5, 0), ×2, 47 cm⁻¹, 5.1 km/s, 1.9 ps, 3.7%; branch 2 at q = (0, 1/5, 1/5), ×4, 42 cm⁻¹, 3.2 km/s, 2.2 ps, 3.0%; branch 4 at q = (1/7, 0, 0), ×2, 36 cm⁻¹, 4.2 km/s, 2.4 ps, 2.9%; branch 2 at q = (0, 1/5, 0), ×2, 21 cm⁻¹, 2.4 km/s, 5.7 ps, 2.5%; branch 4 at q = (0, 0, 1/5), ×2, 49 cm⁻¹, 5.4 km/s, 0.74 ps, 1.6%; branch 2 at q = (0, 0, 1/5), ×2, 22 cm⁻¹, 2.7 km/s, 2.5 ps, 1.4%; branch 4 at q = (0, 1/5, 1/5), ×4, 60 cm⁻¹, 4.4 km/s, 0.49 ps, 1.2%; branch 2 at q = (1/7, 0, 0), ×2, 21 cm⁻¹, 2.5 km/s, 2.7 ps, 1.2%. The modes nearest Γ also stand for the longer waves that the mesh misses, so their shares, and those of the lowest frequencies, depend on the mesh. The four-phonon rates are sampled at random, so the lifetime and share of a mode that is scattered mostly that way can be far off.", "It would be 23% higher without four-phonon scattering, the same with one isotope of each element, and 1% lower by relaxation times, which treat every collision as resisting the flow. Tunnelling between modes gives 60% of it, or 0.53 W/(m K), which is left out of the shares of the heat above. Our own correction for the longest sound waves, which phono3py's mesh samples poorly, gives 5% of the conductivity. In grains of 100 nm, whose walls scatter every phonon, it is 0.88 W/(m K), or 99% as much. That includes 0.53 W/(m K) of tunnelling, which was calculated again with the walls' scattering added to the modes' widths. Of the heat in those grains, tunnelling aside, half is carried below 69 cm⁻¹ and nine tenths below 630, and the lowest three branches carry 37%. With tunnelling, the conductivity within such a grain is 0.67 W/(m K) along a, 0.96 along b and 1.00 along c. Tunnelling isn't calculated again for the mean values without four-phonon scattering and with one isotope of each element, but is held at 0.53 W/(m K).", "By the fitted force constants, the lowest optical mode at Γ is 26 cm⁻¹, with 95% of its kinetic energy on F (53% on F1 and 40% on F2); and the lowest mode of the waves that double the cell, at q = (1/2, 0, 0), is 15 cm⁻¹, with 91% of its kinetic energy on F (48% on F1 and 36% on F2). Under 40 cm⁻¹ the fit can be off by tens of cm⁻¹, and can hide a weak instability. A mode can be low because its atoms are heavy, so these shares needn't show which atom is held most loosely.", "At 600 K its phonons are strongly damped. Heat then also shifts their frequencies, which is left out, and can change the value by a third or more.", "A separate calculation of its harmonic spectrum, by frozen waves, found no imaginary mode at its own wavevectors.", "The remaining notes are on the crystal's structure and ground state.", "The magnetic order is undecided, since the lowest states are too close to rank with confidence."]}, "run_times": {"this_property": ["Drawing of randomly displaced supercells: 3 s on 4 vCPUs (AMD EPYC).", "r²SCAN+U single point, 74 runs (spin-polarised): from 17 s (96 atoms, 2 k-points) to 93 s (120 atoms, 2×2×2 k-mesh) on 16 vCPUs, summing to 46 min.", "PBEsol+U single point, 4 runs (24 atoms, spin-polarised): from 11 s (16 k-points, light settings) to 26 s (36 k-points) on 4 vCPUs (AMD EPYC), summing to 74 s.", "PBEsol+U single point (24 atoms, 120 k-points, spin-polarised): 16 s on 16 vCPUs (AMD EPYC).", "PBEsol+U search for the lowest filling of the orbitals, 2 runs (24 atoms, 12 k-points, spin-polarised, light settings): 15 to 23 s each on 4 vCPUs (AMD EPYC).", "PBEsol+U relaxation (24 atoms, 36 k-points, spin-polarised, 6 steps): 18 s on 16 vCPUs (AMD EPYC).", "PBEsol+U single point with band energies, 2 runs (24 atoms, 120 k-points, spin-polarised): 21 s (bands at 35 k-points) and 27 s (bands at 74 k-points) on 16 vCPUs (AMD EPYC).", "PBEsol+U DFPT permittivity and Born charges with their ground state (24 atoms, 48 k-points, further k-points of its own for the field's response, spin-polarised): 63 s on 16 vCPUs (AMD EPYC).", "phono3py and FourPhonon, phonon Boltzmann transport with three-phonon scattering and randomly sampled four-phonon processes, after a fit of force constants to given forces (24 atoms, 175 three-phonon q-points): 5.9 min on 16 vCPUs (Intel Xeon).", "Together these used 15 vCPU-hours."]}}